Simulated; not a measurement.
{"formula": "RbLiTb2S4", "space_group": "Cmcm", "property": "electric field gradients and quadrupole couplings", "method": {"name": "r²SCAN", "program": "our DFT code", "known_error": "In our tests on 74 crystals, 83 quadrupole couplings of various elements lay typically 10% from the measured ones, and within 25% four times in five, though small ones can be far off."}, "notes": ["The gradients are for atoms at rest. Vzz is the tensor's principal value of largest size. A coupling is the size of eQVzz/h, for the isotope's tabulated quadrupole moment Q (Stone, IAEA, INDC(NDS)-0833, 2021). A site's number counts its element's sites in the structure's order.", "Any hyperfine field from the 4f moments of Tb is left out.", "The remaining notes are on the crystal's structure and ground state.", "Tb is calculated as trivalent, with its 4f electrons held in the core, so their moment and levels are left out. Its PAW file is pslibrary's, regenerated with an added f projector that was set by agreement with VASP.", "The gap in r²SCAN is usually too narrow, but the 4f levels that are left out, above all Pr's and Tb's, can really lie inside a wide gap, and make the real one narrower still."], "structure": {"cell": {"a": 4.052, "b": 13.608, "c": 14.01}, "sites": [["Rb", "4c", 0, 0.1065, 0.25], ["Li", "4c", 0, 0.8295, 0.25], ["Tb", "8f", 0, 0.3659, 0.0606], ["S", "4a", 0, 0, 0], ["S", "4c", 0, 0.4185, 0.25], ["S", "8f", 0, 0.2604, 0.6059]], "relaxed_in": "r²SCAN", "starting_structure": "a calculated one from the Alexandria database"}, "values": {"sites": {"Rb": {"Vzz_1e21_V_per_m2": -1.87, "asymmetry": 0.28, "isotope": "87Rb", "quadrupole_coupling_size_MHz": 6.04, "highest_NQR_line_MHz": 3.06}, "Li": {"Vzz_1e21_V_per_m2": -0.077, "asymmetry": 0.18, "Vzz_axis": "along a", "isotope": "7Li", "quadrupole_coupling_size_MHz": 0.075, "highest_NQR_line_MHz": 0.038}, "Tb": {"Vzz_1e21_V_per_m2": null}, "S1": {"Vzz_1e21_V_per_m2": 2.5, "asymmetry": 0.79, "isotope": "33S", "quadrupole_coupling_size_MHz": 4.2, "highest_NQR_line_MHz": 2.31}, "S2": {"Vzz_1e21_V_per_m2": 1.36, "asymmetry": 0.21, "isotope": "33S", "quadrupole_coupling_size_MHz": 2.28, "highest_NQR_line_MHz": 1.15}, "S3": {"Vzz_1e21_V_per_m2": 0.98, "asymmetry": 0.52, "isotope": "33S", "quadrupole_coupling_size_MHz": 1.65, "highest_NQR_line_MHz": 0.86}}}, "ground_state": {"method": "r²SCAN", "program": "our DFT code", "energy_above_hull_meV_per_atom": 2, "magnetic_order_without_4f_moments": "none"}, "notes_on_the_results": {"notes": ["In 10²¹ V/m², Vzz comes out as +3.74 (asymmetry 0.70) at Tb. That isn't given as a value, since the 4f electrons are frozen as a round shell, which leaves out their own gradient."]}, "run_times": {"this_property": ["Our DFT code, r²SCAN single point with electric field gradients (16 atoms, 96 k-points): 36 s on 4 vCPUs (Intel Xeon)."]}}